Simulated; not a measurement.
{"formula": "CoRhAs", "space_group": "F-43m", "property": "magnetic ground state among collinear orders", "method": {"name": "r²SCAN", "program": "dft", "known_error": "On metals of V to Ni other than oxides and halides in our tests, it told rightly whether a magnet has a net moment or is an antiferromagnet in 82 of 96, made strong magnets' net moments 14% too large on average, and gave moments to 13 of 22 that have no magnetic order. Its competing phases and elements may have used any of our builds. Put on one zero, their energies agreed within 0.13 meV per atom in nine of ten, but about one magnetic run in fifty ended in another state."}, "notes": ["The moments are spins alone, and a site's is that within a sphere whose radius is about 0.4 of its atom's shortest bond.", "r²SCAN puts the magnetic metals Cr, Fe and Co too low in energy beside many of their compounds, so one that has been made can seem unstable, most of all where that element is among its competing phases.", "Plain r²SCAN's moments in the antiferromagnetic metals that we tested were about right where the measured ones are large, but 1 to 2 μB too high where those are about 2 μB or less. Plain r²SCAN also gives moments, small or large, to many metals that have no magnetic order."], "caution": "Some of these results are doubtful; see the notes after them.", "structure": {"cell": {"a": 5.566}, "sites": [["Co", "4a", 0, 0, 0], ["Rh", "4b", 0.5, 0.5, 0.5], ["As", "4c", 0.25, 0.25, 0.25]], "relaxed_in": "r²SCAN", "starting_structure": "a calculated one from the Open Quantum Materials Database"}, "values": {"magnetic_order": "antiferromagnetic", "kind_of_order_is_decided_in_this_method": true, "net_moment_μB_per_formula_unit": 0.0, "site_moments_μB": {"Co": [1.04, -1.04]}, "list_of_orders": [{"order": "the ground state's order (spins opposed in half of the Co–Co pairs at 3.91 Å)", "energy_meV_per_magnetic_atom": -15.4}, {"order": "no moments", "energy_meV_per_magnetic_atom": 0}]}, "ground_state": {"method": "r²SCAN", "program": "dft", "energy_above_hull_meV_per_atom": 153}, "notes_on_the_results": {"notes": ["By their coarse meshes of k-points, the list's energies can be several meV off.", "Another structure of this formula, one built by analogy with a form of NiRhAs, in space group P4/nmm, lies 45 meV per atom below the crystal.", "Another structure of this formula, a measured one (COD 1008977) in space group Pnma, lies 39 meV per atom below the crystal.", "Spins are opposed in half of the Co–Co pairs at 3.94 Å and in all at 5.57 Å. The spins form alternating (111) layers, 3.2 Å apart. Only some starts reach its moments, and DFT often gives such a metal moments that the real one lacks, so this one's may not be real.", "This is the lowest state found from six collinear starts. The list's distances and energies, per Co, are from rougher runs with fewer k-points, on the structure relaxed from parallel spins. With the two compared states relaxed and with the full k-points, this state lies 27 meV per Co below the state without moments."]}}